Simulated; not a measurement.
{"formula": "Y3Mg2VS8", "space_group": "R-3m", "property": "lattice thermal conductivity", "of": {"temperature_K": 600}, "method": {"name": "the phonons' Boltzmann equation with three-phonon, four-phonon and isotope scattering but none by spins, and wave-like tunnelling between branches, on forces from r²SCAN", "program": "The DFT code, phono3py 4.13 and FourPhonon 1.3, with our own scripts for the force constants", "known_error": "In our test of r²SCAN near 300 K on 7 crystals with such strongly damped phonons, it was typically a factor of 1.4 from the measured value, and mostly too low. None of those was a metal or a magnet, or held hydrogen."}, "notes": ["The crystal is taken as perfectly ordered, and any mixing of its elements on one kind of site, as in a solid solution, would usually lower the conductivity, and greatly if their masses differ widely.", "The conductivity is a mean over directions, for the perfect lattice as it is at 0 K, whether or not that survives to this temperature.", "The force constants were fitted to the forces in 46 randomly displaced supercells, with Born charges found by perturbation theory with PBEsol+U, on the crystal as relaxed in that, with a U of 2.4 eV on V.", "The strongest bonds set the cubic forces' share, which says little of a loosely held atom.", "The carriers' medians are weighted by the heat that each mode carries, and that of the free path needn't be the product of the other two. These medians follow whichever modes still carry the heat, so more scattering can raise them.", "Branches are counted from the lowest at each wavevector.", "The phonons' mesh has 729 wavevectors, and a listed mode's share of the heat is that of all its equivalent wavevectors together. The modes nearest Γ also stand for the longer waves that the mesh misses, so their shares, and those of the lowest frequencies, depend on the mesh.", "Tunnelling between branches is in the conductivity, and is left out of the shares of the heat and of the medians.", "An element's sites are numbered in the order in which the structure lists them.", "The heat capacity and the diffusivity too are the vibrations' alone.", "Wavevectors q are in the reciprocal axes of the conventional cell.", "The remaining notes are on the crystal's structure and ground state.", "r²SCAN can choose the wrong magnetic order, or give one to a crystal that really has none."], "caution": "Some of these results are doubtful; see the notes after them.", "values": {"conductivity_W_per_m_K": 2.7, "conductivity_by_axis_W_per_m_K": {"a": 2.7, "b": 2.7, "c": 2.6}, "isotopically_pure_conductivity_W_per_m_K": 2.7, "conductivity_in_100_nm_grains_W_per_m_K": 1.9, "conductivity_by_axis_within_one_100_nm_grain_W_per_m_K": {"a": 1.9, "b": 1.9, "c": 1.7}, "frequency_below_which_heat_is_carried_in_100_nm_grains_cm-1": {"50%": 54, "90%": 133}, "percent_of_heat_by_the_lowest_three_branches_in_100_nm_grains": 71, "lattice_thermal_diffusivity_mm2_per_s": 1.5, "isochoric_heat_capacity_MJ_per_m3_K": 1.73, "heat_carriers": {"median_free_path_nm": 46, "median_speed_km_per_s": 2.9, "median_lifetime_ps": 13, "percent_of_heat_capacity_that_carries_half_the_heat": 0.5}, "frequency_below_which_heat_is_carried_cm-1": {"50%": 44, "90%": 105}, "percent_of_heat_by_frequency_cm-1": {"0 to 20": 12, "20 to 40": 33, "40 to 60": 27, "60 to 80": 11, "80 to 100": 6, "100 to 120": 3, "120 to 140": 2, "140 to 160": 1, "160 to 180": 1, "over 180": 4}, "percent_of_heat_by_branch": {"1": 23, "2": 38, "3": 20, "4": 3, "5": 1, "6": 6, "7 to 42": 10}, "modes_that_carry_the_most_heat": [{"branch": 3, "at": "q = (1/9, 0, 0)", "equivalent_wavevectors": 6, "frequency_cm-1": 32, "speed_km_per_s": 5.8, "lifetime_ps": 24, "percent_of_heat": 6.2}, {"branch": 2, "at": "q = (1/9, 0, 0)", "equivalent_wavevectors": 6, "frequency_cm-1": 16, "speed_km_per_s": 3.0, "lifetime_ps": 76, "percent_of_heat": 5.2}, {"branch": 2, "at": "q = (1/9, 0, 1/3)", "equivalent_wavevectors": 6, "frequency_cm-1": 27, "speed_km_per_s": 3.2, "lifetime_ps": 50, "percent_of_heat": 3.8}, {"branch": 1, "at": "q = (1/9, 0, 0)", "equivalent_wavevectors": 6, "frequency_cm-1": 15, "speed_km_per_s": 2.8, "lifetime_ps": 60, "percent_of_heat": 3.5}, {"branch": 3, "at": "q = (0, 0, 1/3)", "equivalent_wavevectors": 2, "frequency_cm-1": 36, "speed_km_per_s": 5.9, "lifetime_ps": 28, "percent_of_heat": 3.0}, {"branch": 2, "at": "q = (0, 1/9, 1/3)", "equivalent_wavevectors": 6, "frequency_cm-1": 26, "speed_km_per_s": 3.3, "lifetime_ps": 38, "percent_of_heat": 3.0}, {"branch": 1, "at": "q = (0, 1/9, 1/3)", "equivalent_wavevectors": 6, "frequency_cm-1": 25, "speed_km_per_s": 3.0, "lifetime_ps": 45, "percent_of_heat": 2.8}, {"branch": 3, "at": "q = (1/9, 0, 1/3)", "equivalent_wavevectors": 6, "frequency_cm-1": 46, "speed_km_per_s": 5.4, "lifetime_ps": 13, "percent_of_heat": 2.7}], "heat_capacity_weighted_anharmonic_linewidth_percent_of_frequency": 4.7, "cubic_forces_at_classical_thermal_displacements_percent_of_harmonic": 27, "four_phonon_percent_of_heat_carrying_phonons_scattering": 13, "tunnelling_percent_of_conductivity": 13}, "structure": {"cell": {"a": 7.77, "c": 18.723}, "sites": [["Y", "9d", 0.5, 0, 0.5], ["Mg", "6c", 0, 0, 0.3749], ["V", "3a", 0, 0, 0], ["S", "6c", 0, 0, 0.2457], ["S", "18h", 0.1541, 0.8459, 0.0778]], "relaxed_in": "r²SCAN", "starting_structure": "a calculated one from the Materials Project"}, "ground_state": {"method": "r²SCAN", "program": "dft", "energy_above_hull_meV_per_atom": 58, "magnetic_order": "antiferromagnetic"}, "notes_on_the_results": {"notes": ["The forces are those of the antiferromagnetic state that was calculated, at 0 K. Its spins then have less symmetry than the crystal, so the fit averages the force constants over their domains, and misses the harmonic forces by 1.7%. Heat that the spins carry is left out, and so is their scattering of phonons. That scattering would lower the lattice's part, above all where the spins are disordered. In our test at 300 K, MnF₂, MnO and MnTe, and NiO and Fe₂O₃ with a U, came out at 0.7 to 1.4 times their measured conductivities, but Cr₂O₃ at 3.4 times.", "The conductivity would be 13% higher without four-phonon scattering, and unchanged in the relaxation-time approximation.", "Our own correction for the longest sound waves, which phono3py's mesh samples poorly, gives 13% of the conductivity.", "The grains' walls are taken to scatter every phonon. The conductivity in grains includes 0.36 W/(m K) of tunnelling, which was calculated again with the walls' scattering added to the modes' widths. The values by axis within one grain include tunnelling.", "Tunnelling isn't calculated again for the mean values without four-phonon scattering and with one isotope of each element, but is held at 0.36 W/(m K).", "By the fitted force constants, the lowest optical mode at Γ is 65 cm⁻¹, moving the atoms mostly perpendicular to c, with 78% of its kinetic energy on Y and 22% on S (22% on S2); and the lowest mode of the waves that double the cell, at q = (0, 0, 3/2), is 50 cm⁻¹, moving the atoms mostly perpendicular to c, with 64% of its kinetic energy on Y and 33% on S (17% on S2 and 16% on S1). A mode can be low because its atoms are heavy, so these shares needn't show which atom is held most loosely.", "At 600 K its phonons are strongly damped. Heat then also shifts their frequencies, which is left out, and can change the value by a third or more.", "A separate calculation of its harmonic spectrum, by frozen waves, found no imaginary mode at its own wavevectors.", "The remaining notes are on the crystal's structure and ground state.", "In its magnetic order, a distortion strains the crystal by up to 0.3% and shifts atoms by up to 0.02 Å, which is averaged out in the structure that is given.", "Without a U, the gap in r²SCAN of a compound with moments on an open d shell can be several times too narrow."]}, "run_times": {"this_property": ["Drawing of randomly displaced supercells: 2 s on 4 vCPUs (Intel Xeon).", "r²SCAN single point, 50 runs (spin-polarised): from 56 s (84 atoms, 4 k-points) to 10 min (84 atoms, 18 k-points) on 16 vCPUs, summing to 2.8 h.", "PBEsol+U single point, 2 runs (28 atoms, 18 k-points, spin-polarised): 37 s each on 4 vCPUs (Intel Xeon).", "PBEsol+U single point (28 atoms, 75 k-points, spin-polarised): 20 s on 16 vCPUs (AMD EPYC).", "PBEsol+U search for the lowest filling of the orbitals (28 atoms, 4 k-points, spin-polarised, light settings): 2.0 min on 4 vCPUs (AMD EPYC).", "PBEsol+U relaxation (28 atoms, 18 k-points, spin-polarised, 5 steps): 15 s on 16 vCPUs (AMD EPYC).", "PBEsol+U single point with band energies, 3 runs (28 atoms, 75 k-points, spin-polarised): from 26 s (bands at 11 k-points) to 37 s (bands at 32 k-points) on 16 vCPUs, summing to 1.7 min.", "PBEsol+U DFPT permittivity and Born charges with their ground state (28 atoms, 36 k-points, further k-points of its own for the field's response, spin-polarised): 7.5 min on 16 vCPUs (AMD EPYC).", "phono3py and FourPhonon, phonon Boltzmann transport with three-phonon scattering and randomly sampled four-phonon processes, after a fit of force constants to given forces (14 atoms, 729 three-phonon q-points): 4.5 min on 16 vCPUs (Intel Xeon).", "Together these used 49 vCPU-hours."]}}